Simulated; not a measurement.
{"series": "RuCp2* → Ru(Cp)* + (Cp)* (Cp is cyclopentadienyl, C5H5) on RuAl(100)", "what_changes": "the layer that covers the face", "about": "These values are gathered from the members' own records, and the series may have further members that aren't given here. A pair of members is compared in the methods that have both. The methods disagree on it if two put it in opposite orders, each by more than any stated margin, and it's otherwise too close to tell if one is within that margin. Signs are counted likewise. A percentage is null where the mean size is within the margin. Agreement between methods doesn't show that they're right.", "quantities": [{"quantity": "the top above the free molecule, in eV", "methods_and_checks": ["Plane-wave PAW DFT. rev-vdW-DF2 made the structures and vibrations, from starts that learned potentials proposed, and r²SCAN+rVV10, optB88-vdW and RPBE are single points on those structures. optB88-vdW is close kin to rev-vdW-DF2, so their agreement shows little. RPBE has no dispersion, so it binds large fragments too weakly, to the slab and to each other. A star marks what is adsorbed. Energies are electronic, with no zero-point energy unless they say so. PET-MAD ran with D3 dispersion. A covered cell keeps its whole layer, and no barrier to getting through that is counted. Against 15 barriers of small molecules on Ru, Rh, Ir and NiAl, derived from measurements (three are those of functionals that match molecular beams, one of them RPBE), the mean absolute error was 0.41 eV (46% of the mean size) in rev-vdW-DF2, 0.50 (55%) in r²SCAN+rVV10, 0.35 (39%) in optB88-vdW and 0.16 (18%) in RPBE. On average rev-vdW-DF2 put the 7 from the gas 0.56 eV (77%) too low, the 5 splittings on the surface 0.29 eV (31%) too low and the 3 recombinations 0.28 eV (22%) too high. In rev-vdW-DF2, 29 differences between them of over 0.2 eV (0.87 on average) were 58% off, and 86% had the right sign. So rev-vdW-DF2 missed our pass mark (0.2 eV and 25%, with differences under 50% off and 85% right in sign). RPBE met it. Trends between faces are barely tested. No measured case had a halogen, a precursor or a large ligand, or was on Mo or a silicide. That check is of clean faces. Among spectators only two values were checked, water's binding among O on Ru and CO's barrier to burning among O on Rh (with 0.44 of a layer, against the measured 0.5), and the mean absolute error was 0.18 eV (20% of the mean size) in rev-vdW-DF2, 0.33 (37%) in r²SCAN+rVV10, 0.18 (21%) in optB88-vdW and 0.27 (30%) in RPBE. These are too few for a pass."], "members": [{"member": "none", "note": "The saddle's mode hardly changes the reacting Ru–C distance, so it's mainly another motion, such as a turn, a slide or an approach to the slab.", "rev-vdW-DF2": 1.18, "r²SCAN+rVV10": 1.38, "optB88-vdW": 1.03, "RPBE": 2.25}, {"member": "(Cp)*, 4 in the cell, or 2.5 a nm² (Cp is cyclopentadienyl, C5H5)", "note": "On the lowest proposed path DFT couldn't converge this step's saddle, so the barrier is only an estimate, which may be too high or too low.", "rev-vdW-DF2": 2.22, "r²SCAN+rVV10": 2.36, "optB88-vdW": 1.92, "RPBE": 4.08}, {"member": "CH3CH(CH2)CH3*, 5 in the cell, or 3.1 a nm² (CH3CH(CH2)CH3 is isobutyl, C4H9)", "rev-vdW-DF2": 2.2, "r²SCAN+rVV10": 2.11, "optB88-vdW": 1.88, "RPBE": 4.4}, {"member": "Al*, 24 in the cell, or 14.9 a nm²", "note": "The reactants are still whole on both sides of this saddle, so it only changes how they're bound. Its own record lists doubts.", "rev-vdW-DF2": -0.57, "r²SCAN+rVV10": -0.66, "optB88-vdW": -0.73, "RPBE": 0.54}, {"member": "H*, 26 in the cell, or 16.1 a nm²", "note": "The saddle's mode hardly changes the reacting Ru–C distance, so it's mainly another motion, such as a turn, a slide or an approach to the slab. Its own record lists doubts.", "rev-vdW-DF2": -0.28, "r²SCAN+rVV10": -0.01, "optB88-vdW": -0.56, "RPBE": 1.08}, {"member": "Ru*, 36 in the cell, or 22.3 a nm²", "note": "Its own record lists doubts.", "rev-vdW-DF2": -5.76, "r²SCAN+rVV10": -5.73, "optB88-vdW": -5.56, "RPBE": -3.08}], "agreement": {"margin": 0.05, "all methods but RPBE": {"on_each_member's_sign": {"agree": 5, "disagree": 0, "too_close_to_tell": 1}, "on_each_pair's_order": {"agree": 14, "disagree": 0, "too_close_to_tell": 1}}, "all methods": {"on_each_member's_sign": {"agree": 4, "disagree": 2}, "on_each_pair's_order": {"agree": 14, "disagree": 1}}, "r²SCAN+rVV10 against rev-vdW-DF2": {"on_each_member's_sign": {"agree": 5, "disagree": 0, "too_close_to_tell": 1}, "on_each_pair's_order": {"agree": 14, "disagree": 0, "too_close_to_tell": 1}, "mean_difference": 0.0767, "mean_absolute_difference_as_percent_of_the_mean_size": 6.7, "mean_absolute_difference_in_changes_between_members_as_percent_of_their_mean_size": 5.6}, "optB88-vdW against rev-vdW-DF2": {"on_each_member's_sign": {"agree": 6, "disagree": 0}, "on_each_pair's_order": {"agree": 14, "disagree": 0, "too_close_to_tell": 1}, "mean_difference": -0.168, "mean_absolute_difference_as_percent_of_the_mean_size": 11.5, "mean_absolute_difference_in_changes_between_members_as_percent_of_their_mean_size": 6.4}, "RPBE against rev-vdW-DF2": {"on_each_member's_sign": {"agree": 4, "disagree": 2}, "on_each_pair's_order": {"agree": 14, "disagree": 0, "too_close_to_tell": 1}, "mean_difference": 1.71, "mean_absolute_difference_as_percent_of_the_mean_size": 84.2, "mean_absolute_difference_in_changes_between_members_as_percent_of_their_mean_size": 23.8}}}]}